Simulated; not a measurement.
{"formula": "ZnMnWO6", "space_group": "P4_2nm", "property": "relaxed structure and formation energy", "method": {"name": "r²SCAN+U (U = 1.7 eV on Mn and 3 eV on W)", "program": "dft", "known_error": "On oxides and halides with a U in our tests, it missed measured formation enthalpies by 0.03 eV per atom and volumes by 1% on average. Its competing phases and elements may have used one too. Put on one zero, their energies agreed within 0.13 meV per atom in nine of ten, but about one magnetic run in fifty ended in another state."}, "notes": ["A learned potential took the relaxation's first steps, and DFT finished it. No distortion of lower symmetry was looked for, except any that an order of spins or orbitals brings, so the crystal may be unstable against one.", "The values with spin–orbit coupling rest on a further run, with no atom moved and the spins started along c. All the others leave it out.", "The hull is built from a list of measured and predicted phases of these elements, in the same method. Most of those were relaxed by a learned potential and then loosely by DFT, which in a few left the potential's cell as it was.", "The energies of the metals with a U, and of O₂, F₂ and Cl₂, each have a shift that is fitted to measured formation enthalpies.", "A label such as O1 counts that element's sites, in the structure's order.", "The formation energy is relative to hcp Zn, Mn's fitted energy, W's fitted energy and O₂'s fitted energy.", "Our list of phases has no other structure of this formula, so none was compared.", "Its gap is called direct or indirect in the zone of the magnetic cell, which is twice as large as the crystal's primitive cell and folds its bands.", "The formation energy isn't corrected for spin–orbit coupling.", "In our tests on oxides, the gap in r²SCAN with a U missed measured ones by 0.5 eV on average, and was about as often too wide as too narrow.", "r²SCAN+U can choose the wrong magnetic order, or give one to a crystal that really has none."], "structure": {"cell": {"a": 4.592, "c": 8.86}, "sites": [["Zn", "2a", 0, 0, 0], ["Mn", "2a", 0, 0, 0.3295], ["W", "2a", 0, 0, 0.6675], ["O", "4c", 0.1846, 0.1846, 0.4955], ["O", "4c", 0.2036, 0.2036, 0.1749], ["O", "4c", 0.2096, 0.2096, 0.8156]], "relaxed_in": "r²SCAN+U (U = 1.7 eV on Mn and 3 eV on W)", "before_relaxation": {"source": "a calculated one from the Alexandria database", "space_group": "P4_2nm", "cell": {"a": 4.671, "c": 9.035}, "sites": [["Zn", "2a", 0, 0, 0], ["Mn", "2a", 0, 0, 0.3296], ["W", "2a", 0, 0, 0.6674], ["O", "4c", 0.1847, 0.1847, 0.4966], ["O", "4c", 0.2028, 0.2028, 0.1739], ["O", "4c", 0.2084, 0.2084, 0.8171]]}}, "values": {"formation_energy_eV_per_atom": -1.945, "energy_above_hull_meV_per_atom": 59, "band_gap_eV": 1.56, "gap_is_direct": true, "least_direct_gap_eV": 1.56, "density_g_per_cm3": 7.11, "volume_Å3_per_atom": 10.38, "magnetic_order": "antiferromagnetic", "kind_of_order_is_decided_in_this_method": true, "net_moment_μB_per_formula_unit": 0.0, "band_gap_with_spin_orbit_eV": 1.56, "dimensions_of_bonding": 3, "is_polar": true, "nearest_neighbours_Å": {"Mn–O": 1.89, "W–O": 1.89, "Zn–O": 2.04}, "neighbours": {"Zn": "6 O (2 at 2.04, 2 at 2.05 and 2 at 2.13 Å) [ZnO₆ octahedron, angles 80 to 100°]", "Mn": "6 O (2 at 1.89 and 4 at 1.90 Å) [MnO₆ octahedron, angles 78 to 97°]", "W": "6 O (2 at 1.89, 2 at 1.93 and 2 at 1.94 Å) [WO₆ octahedron, angles 76 to 96°]", "O1": "1 Mn at 1.90 Å, 1 W at 1.94 Å and 1 Zn at 2.05 Å", "O2": "1 Mn at 1.90 Å, 1 W at 1.93 Å and 1 Zn at 2.04 Å", "O3": "1 Mn at 1.89 Å, 1 W at 1.89 Å (Mn–O–W 140°) and 1 Zn at 2.13 Å"}, "shortest_distances_of_other_pairs_Å": {"Zn–Mn": 2.92, "Zn–W": 2.95, "Mn–W": 2.99}, "lowest_mixture_of_other_formulas": [{"formula": "ZnWO4", "space_group": "P2/c", "share_of_atoms": 0.667, "formation_energy_eV_per_atom": -2.089, "structure_is_from": "the Materials Project"}, {"formula": "MnO2", "space_group": "P4_2/mnm", "share_of_atoms": 0.333, "formation_energy_eV_per_atom": -1.836, "structure_is_from": "the Materials Project"}], "energy_above_that_mixture_meV_per_atom": 59}, "notes_on_the_results": {"notes": ["Through its 6 O, Zn shares edges with 1 Mn and 1 W, and corners with 4 Mn and 4 W. Through its 6 O, Mn shares edges with 1 Zn and 1 W, and corners with 4 Zn and 4 W. Through its 6 O, W shares edges with 1 Zn and 1 Mn, and corners with 4 Zn and 4 Mn.", "Occupations of the d shells' natural orbitals, out of 1 for each spin, with U = 1.7 eV on Mn and 3 eV on W: Mn, majority 0.99 × 3, 0.49, 0.46 and minority 0.32, 0.30, 0.14 × 2, 0.10; W, majority 0.39 × 2, 0.35 × 2, 0.31 and minority 0.39 × 2, 0.35, 0.34, 0.28."]}, "run_times": {"relaxation_and_ground_state": ["The learned potential PET-OMat, first guess at the structure, which DFT may not use (18 atoms): 13 s on 4 vCPUs (AMD EPYC).", "r²SCAN+U single point, 8 runs: from 11 s (18 atoms, 75 k-points, light settings) to 43 s (18 atoms, 192 k-points, spin-polarised) on 4 vCPUs (AMD EPYC), summing to 3.6 min.", "r²SCAN+U single point, 6 runs (spin-polarised): from 16 s (18 atoms, 256 k-points) to 40 s (36 atoms, 128 k-points) on 16 vCPUs, summing to 2.5 min.", "r²SCAN+U relaxation (18 atoms, 75 k-points, spin-polarised, 7 steps): 16 s on 16 vCPUs (AMD EPYC).", "r²SCAN+U single point with band energies, 3 runs (36 atoms, spin-polarised): from 15 s (3×3×3 k-mesh, bands at 7 k-points) to 55 s (128 k-points, bands at 39 k-points) on 16 vCPUs (AMD EPYC), summing to 1.8 min.", "r²SCAN+U+SOC single point with band energies (36 atoms, 3×3×3 k-mesh, bands at 7 k-points): 4.3 min on 16 vCPUs (Intel Xeon).", "Together these used 2.6 vCPU-hours."]}}